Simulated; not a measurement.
{"formula": "CsMgPdF6", "space_group": "Imma", "property": "relaxed structure and formation energy", "method": {"name": "r²SCAN", "program": "dft", "known_error": "On oxides and halides in our tests, it missed measured formation enthalpies by 0.07 eV per atom and volumes by 1% on average. Its competing phases and elements may have used any of our builds. Put on one zero, their energies agreed within 0.13 meV per atom in nine of ten, but about one magnetic run in fifty ended in another state."}, "notes": ["A learned potential took the relaxation's first steps, and DFT finished it. No distortion of lower symmetry was looked for, except any that an order of spins or orbitals brings, so the crystal may be unstable against one.", "The hull is built from a list of measured and predicted phases of these elements, in the same method. Most of those were relaxed by a learned potential and then loosely by DFT, which in a few left the potential's cell as it was.", "In our tests the cohesive energies of 22 transition metals missed by 0.4 eV per atom on average, and a compound carries its elements' errors in proportion.", "A label such as F1 counts that element's sites, in the structure's order.", "The formation energy is relative to bcc Cs, hcp Mg, fcc Pd (ferromagnetic in r²SCAN, unlike the real metal; the moments lower that metal by about 10 meV per Pd atom) and F₂ molecules.", "Our list of phases has no other structure of this formula, so none was compared.", "Its gap is called direct or indirect in the zone of the magnetic cell, which is twice as large as the crystal's primitive cell and folds its bands.", "r²SCAN can choose the wrong magnetic order, or give one to a crystal that really has none."], "caution": "Some of these results are doubtful; see the notes after them.", "values": {"formation_energy_eV_per_atom": -2.671, "energy_above_hull_meV_per_atom": 22, "cohesive_energy_eV_per_atom": 3.98, "band_gap_eV": 0.98, "gap_is_direct": true, "least_direct_gap_eV": 0.98, "density_g_per_cm3": 4.34, "volume_Å3_per_atom": 16.07, "magnetic_order": "antiferromagnetic", "kind_of_order_is_decided_in_this_method": true, "net_moment_μB_per_formula_unit": 0.0, "dimensions_of_bonding": 3, "is_polar": false, "nearest_neighbours_Å": {"Mg–F": 1.91, "Pd–F": 1.96, "Cs–F": 3.06}, "neighbours": {"Cs": "12 F at 3.06 to 3.60 Å [6 more F at 3.97 to 4.00 Å]", "Mg": "6 F (2 at 1.91 and 4 at 2.01 Å) [MgF₆ octahedron, angles 87 to 93°]", "Pd": "6 F (4 at 1.96 and 2 at 2.15 Å) [PdF₆ octahedron, angles 86 to 94°]", "F1": "2 Mg at 1.91 Å (141° apart) and 1 Cs at 3.06 Å", "F2": "2 Pd at 2.15 Å (131° apart) and 3 Cs (1 at 3.13 and 2 at 3.60 Å)", "F3": "1 Pd at 1.96 Å, 1 Mg at 2.01 Å and 2 Cs at 3.27 and 3.52 Å"}, "shortest_distances_of_other_pairs_Å": {"Mg–Mg": 3.59, "Mg–Pd": 3.7, "Pd–Pd": 3.92}, "lowest_mixture_of_other_formulas": [{"formula": "Cs2PdF6", "space_group": "Fm-3m", "share_of_atoms": 0.5, "formation_energy_eV_per_atom": -2.358, "structure_is_from": "the Materials Project"}, {"formula": "MgF2", "space_group": "P4_2/mnm", "share_of_atoms": 0.333, "formation_energy_eV_per_atom": -3.835, "structure_is_from": "the Materials Project"}, {"formula": "PdF2", "space_group": "Pa-3", "share_of_atoms": 0.167, "formation_energy_eV_per_atom": -1.412, "structure_is_from": "the Materials Project"}], "energy_above_that_mixture_meV_per_atom": 22}, "structure": {"cell": {"a": 7.189, "b": 7.832, "c": 10.274}, "sites": [["Cs", "4e", 0, 0.25, 0.6096], ["Mg", "4c", 0.25, 0.25, 0.25], ["Pd", "4a", 0, 0, 0], ["F", "4e", 0, 0.25, 0.3117], ["F", "4e", 0, 0.25, 0.9138], ["F", "16j", 0.1996, 0.063, 0.1206]], "relaxed_in": "r²SCAN", "before_relaxation": {"source": "a calculated one from the Alexandria database", "space_group": "Imma", "cell": {"a": 7.277, "b": 8.055, "c": 10.393}, "sites": [["Cs", "4e", 0, 0.25, 0.6105], ["Mg", "4c", 0.25, 0.25, 0.25], ["Pd", "4a", 0, 0, 0], ["F", "4e", 0, 0.25, 0.3129], ["F", "4e", 0, 0.25, 0.9276], ["F", "16j", 0.2003, 0.061, 0.1221]]}}, "notes_on_the_results": {"notes": ["Through its 6 F, Mg shares corners with 2 Mg (Mg–F–Mg 141°) and 4 Pd. Through its 6 F, Pd shares corners with 4 Mg and 2 Pd (Pd–F–Pd 131°). That count leaves out Cs.", "The PdF₂ in the mixture lies 2 meV per atom below its usual form, which is in space group P4_2/mnm (COD 2310524).", "Without a U, the gap in r²SCAN of a compound with moments on an open d shell can be several times too narrow."]}, "run_times": {"relaxation_and_ground_state": ["The learned potential PET-MAD, first guess at the structure, which DFT may not use (18 atoms): 15 s on 4 vCPUs (AMD EPYC).", "r²SCAN single point, 5 runs (18 atoms): from 12 s (4×4×4 k-mesh, light settings) to 33 s (45 k-points, spin-polarised) on 4 vCPUs (Intel Xeon), summing to 1.7 min.", "r²SCAN single point, 12 runs (spin-polarised): from 6 s (18 atoms, 5×5×5 k-mesh) to 42 s (18 atoms, 7×7×7 k-mesh) on 16 vCPUs, summing to 4.2 min.", "r²SCAN relaxation, 4 runs (spin-polarised): from 11 s (18 atoms, 4×4×4 k-mesh, 7 steps) to 30 s (36 atoms, 36 k-points, 7 steps) on 16 vCPUs, summing to 87 s.", "r²SCAN single point with band energies, 3 runs (36 atoms, 72 k-points, spin-polarised): from 24 s (bands at 10 k-points) to 51 s (bands at 22 k-points) on 16 vCPUs, summing to 1.8 min.", "Together these used 2.1 vCPU-hours."]}}